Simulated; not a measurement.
{"formula": "Na2HgI4", "space_group": "Fd-3m", "property": "effective masses", "method": {"name": "r²SCAN+rVV10 without spin–orbit coupling or phonons, as the bare bands' conductivity masses, averaged over each edge's carriers at 300 K", "program": "The DFT code and BoltzTraP2 26.3.1", "known_error": "In our tests against HSE06 with spin–orbit coupling, r²SCAN's mean masses were 8% off for the electrons of 12 semiconductors and 13% off for the holes of nine, which were mostly too light."}, "notes": ["The distance to the next band is the least at one k-point, among the states within 0.1 eV of the edge.", "Spin–orbit coupling on its heavy atoms can change the masses markedly.", "Spin–orbit coupling splits a degenerate valence top, and in our tests on nine cubic crystals made the holes' density-of-states mass 1.8 times lighter.", "The remaining notes are on the crystal's structure and ground state.", "The gap of a halide in r²SCAN+rVV10 is typically 25 to 35% too narrow, by our tests.", "With spin–orbit coupling a gap in r²SCAN+rVV10 is usually too narrow, so it needn't be nearer the real one than the gap without."], "structure": {"origin_choice": 2, "cell": {"a": 12.772}, "sites": [["Na", "16c", 0, 0, 0], ["Hg", "8b", 0.375, 0.375, 0.375], ["I", "32e", 0.2472, 0.2472, 0.2472]], "relaxed_in": "r²SCAN+rVV10", "starting_structure": "a calculated one from the Alexandria database"}, "values": {"electron_mass_mₑ": 0.25, "electron_density_of_states_mass_mₑ": 0.24, "effective_density_of_conduction_states_at_300_K_per_cm3": 2.9e+18, "conduction_bottom_at": "Γ", "distance_to_the_next_conduction_band_eV": 0.14, "hole_mass_mₑ": 1.5, "hole_density_of_states_mass_mₑ": 4.4, "effective_density_of_valence_states_at_300_K_per_cm3": 2.3e+20, "valence_top_at": "Γ", "distance_to_the_next_valence_band_eV": 0.0}, "ground_state": {"method": "r²SCAN+rVV10", "program": "dft", "energy_above_hull_meV_per_atom": 31, "magnetic_order": "none"}, "notes_on_the_results": {"notes": ["Three bands meet at the valence top, to within 5 meV."]}, "run_times": {"this_property": ["r²SCAN+rVV10 single point with band energies (14 atoms, 16 k-points, bands at 10 k-points): 15 s on 4 vCPUs (Intel Xeon).", "r²SCAN+rVV10 single point with band energies, 5 runs (14 atoms, 16 k-points): from 17 s (bands at 40 k-points) to 1.7 min (bands at 320 k-points) on 16 vCPUs (Intel Xeon), summing to 3.8 min.", "BoltzTraP2, band interpolation and Boltzmann transport (14 atoms, 10 bands, 252 irreducible k-points): 7 s on 4 vCPUs (AMD EPYC).", "Together these used 62 vCPU-minutes."]}}